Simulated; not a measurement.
{"formula": "Rb2Ca2NpO6", "space_group": "C2/m", "property": "magnetic ground state among collinear orders", "method": {"name": "r²SCAN", "program": "dft", "known_error": "On compounds of Ce, Yb and the actinides in our tests, it told rightly whether a magnet has a net moment or is an antiferromagnet in 29 of 41, and gave moments to 30 of 43 that have no magnetic order."}, "notes": ["The moments are spins alone, and a site's is that within a sphere whose radius is about 0.4 of its atom's shortest bond.", "A label such as O1 counts that element's sites, in the structure's order.", "The values with spin–orbit coupling rest on a further run, with no atom moved and the spins started along c. All the others leave it out. A small change in an actinide's spin doesn't show that the coupling matters little.", "A partly filled 5f shell has several states in r²SCAN, and a calculation can end in one that is up to 0.1 eV per atom above the lowest, with another gap and another ranking of the magnetic orders.", "The moments on neptunium are the spins alone, without the orbital moment, which opposes the spin and is usually as large or larger. The real moments on neptunium, and their order, may be quite different, or they may vanish.", "r²SCAN puts the filled 5f levels of neptunium too high and the empty ones too low, so the real gap may be much wider than r²SCAN's, as it was by 1.5 to 2 eV in our tests of three dioxides.", "With spin–orbit coupling a gap in r²SCAN is usually too narrow, so it needn't be nearer the real one than the gap without."], "caution": "Some of these results are doubtful; see the notes after them.", "structure": {"cell": {"a": 6.01, "b": 10.209, "c": 6.88, "beta": 107.97}, "sites": [["Rb", "4g", 0, 0.1741, 0], ["Ca", "4h", 0, 0.3358, 0.5], ["Np", "2c", 0, 0, 0.5], ["O", "4i", 0.2319, 0, 0.3309], ["O", "8j", 0.2042, 0.1513, 0.6679]], "relaxed_in": "r²SCAN", "starting_structure": "a calculated one from the Alexandria database"}, "values": {"magnetic_order": "ferromagnetic", "kind_of_order_is_decided_in_this_method": false, "net_moment_μB_per_formula_unit": 1.0, "magnetisation_T": 0.058, "site_moments_μB": {"Np": 1.03, "O1": -0.04, "O2": -0.04}, "with_spin_orbit": {"sizes_of_spin_moments_μB": {"Np": 0.95}, "net_spin_moment_μB_per_formula_unit": 0.95}, "without_it_on_the_same_k_points": {"sizes_of_spin_moments_μB": {"Np": 1.03}, "net_spin_moment_μB_per_formula_unit": 1.0}, "list_of_orders": [{"order": "spins opposed in none of the Np–Np pairs at 5.92 Å and all at 6.88 Å", "energy_meV_per_magnetic_atom": 0.0}, {"order": "parallel spins", "energy_meV_per_magnetic_atom": 0}, {"order": "spins opposed in half of the Np–Np pairs at 5.92 Å and none at 6.88 Å", "energy_meV_per_magnetic_atom": 0.3}, {"order": "spins opposed in half of the Np–Np pairs at 5.92 Å and all at 6.88 Å", "energy_meV_per_magnetic_atom": 0.3}, {"order": "spins opposed in all of the Np–Np pairs at 5.92 Å and none at 6.88 Å", "energy_meV_per_magnetic_atom": 0.3}]}, "ground_state": {"method": "r²SCAN", "program": "dft", "energy_above_hull_meV_per_atom": 32}, "notes_on_the_results": {"notes": ["By their coarse meshes of k-points, the list's energies can be several meV off.", "The lowest orders that were compared lie within 1 meV per magnetic atom of each other, so in this method the crystal would order only below about 10 K, if at all, unless other pairs of spins couple more strongly.", "The magnetic order is undecided, since the lowest states are too close to rank with confidence. One of them has opposed spins and no net moment, and the values are for another.", "This is the lowest state found from seven collinear starts. The list's distances and energies, per Np, are from rougher runs with fewer k-points, on the structure relaxed from parallel spins. With the full k-points, and relaxed only where that promised a gain, the best other state lies within 0.1 meV per Np of it. The list leaves out further states, from +0.3 up."]}}